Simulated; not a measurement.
{"formula": "CrMn4Co10Ga5", "space_group": "R-3m", "property": "magnetic ground state among collinear orders", "method": {"name": "r²SCAN", "program": "dft", "known_error": "On metals of V to Ni other than oxides and halides in our tests, it told rightly whether a magnet has a net moment or is an antiferromagnet in 82 of 96, made strong magnets' net moments 14% too large on average, and gave moments to 13 of 22 that have no magnetic order. Its competing phases and elements may have used any of our builds. Put on one zero, their energies agreed within 0.13 meV per atom in nine of ten, but about one magnetic run in fifty ended in another state."}, "notes": ["The moments are spins alone, and a site's is that within a sphere whose radius is about 0.4 of its atom's shortest bond.", "A label such as Mn1 counts that element's sites, in the structure's order.", "r²SCAN puts the magnetic metals Cr, Fe and Co too low in energy beside many of their compounds, so one that has been made can seem unstable, most of all where that element is among its competing phases.", "Plain r²SCAN's moments in the antiferromagnetic metals that we tested were about right where the measured ones are large, but 1 to 2 μB too high where those are about 2 μB or less. Plain r²SCAN also gives moments, small or large, to many metals that have no magnetic order."], "caution": "Some of these results are doubtful; see the notes after them.", "values": {"magnetic_order": "antiferromagnetic", "kind_of_order_is_decided_in_this_method": false, "net_moment_μB_per_formula_unit": 0.0, "site_moments_μB": {"Cr": [1.43, -1.43], "Mn1": [3.09, -3.09], "Mn2": [3.03, -3.03], "Co1": [0.88, -0.88], "Co2": [1.1, -1.1], "Co3": [0.95, -0.95], "Co4": [0.92, -0.92], "Co5": [1.09, -1.09], "Ga2": [0.07, -0.07], "Ga3": [0.07, -0.07]}, "list_of_orders": [{"order": "parallel spins", "energy_meV_per_magnetic_atom": 0}, {"order": "the ground state's order (spins opposed in none of the Co1–Cr pairs at 2.44 Å, none of the Co4–Cr pairs at 2.45 Å, none of the Co3–Mn1 pairs at 2.45 Å and 1/4 of the Co2–Mn1 pairs at 2.46 Å)", "energy_meV_per_magnetic_atom": 3.6}, {"order": "spins opposed in all of the Co1–Cr pairs at 2.44 Å, none of the Co4–Cr pairs at 2.45 Å, none of the Co3–Mn1 pairs at 2.45 Å and none of the Co2–Mn1 pairs at 2.46 Å (2.3 μB on Cr)", "energy_meV_per_magnetic_atom": 11.8}, {"order": "Cr opposed to Mn (spins opposed in all of the Co1–Cr pairs at 2.44 Å, all of the Co4–Cr pairs at 2.45 Å, none of the Co3–Mn1 pairs at 2.45 Å and none of the Co2–Mn1 pairs at 2.46 Å) (2.6 μB on Cr)", "energy_meV_per_magnetic_atom": 13.0}]}, "structure": {"cell": {"a": 4.022, "c": 49.328}, "sites": [["Cr", "3a", 0, 0, 0], ["Mn", "6c", 0, 0, 0.2013], ["Mn", "6c", 0, 0, 0.3998], ["Co", "6c", 0, 0, 0.0495], ["Co", "6c", 0, 0, 0.1509], ["Co", "6c", 0, 0, 0.2502], ["Co", "6c", 0, 0, 0.3497], ["Co", "6c", 0, 0, 0.4502], ["Ga", "3b", 0, 0, 0.5], ["Ga", "6c", 0, 0, 0.0997], ["Ga", "6c", 0, 0, 0.3002]], "relaxed_in": "r²SCAN", "starting_structure": "a calculated one from the Materials Project"}, "ground_state": {"method": "r²SCAN", "program": "dft", "energy_above_hull_meV_per_atom": 16}, "notes_on_the_results": {"notes": ["By their coarse meshes of k-points, the list's energies can be several meV off.", "The magnetic order is undecided, since the lowest states are too close to rank with confidence. One of them has a net moment of 20.5 μB per formula unit, and the values are for another. Spins are parallel out to 2.47 Å, and opposed in all of the Co2–Mn1 pairs at 2.49 Å and in none of the Co5–Mn2 pairs at 2.49 Å.", "This is the lowest state found from 59 collinear starts. The list's distances and energies, per Cr or Mn or Co atom, are from rougher runs with fewer k-points, on the structure relaxed from parallel spins. With the two compared states relaxed and with the full k-points, this state lies 1.8 meV per Cr or Mn or Co atom below parallel spins. The list leaves out further states, from +12.8 up."]}}